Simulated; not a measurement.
{"formula": "BaGeSiS4", "space_group": "P2_1/m", "property": "point defect", "of": {"defect": "interstitial H"}, "method": {"name": "r²SCAN+rVV10 supercell at one k-point, searched from several starting structures in PBEsol, corrected for its size, and set against HSE06's band edges", "program": "VASP 6.6.1, with our DFT code for the band edges and the permittivity, and pydefect 0.10.1 for the correction", "known_error": "Hydrogen's levels were 0.07 eV from measured ones on average in eight semiconductors, though in wide gaps it came out deep where a shallow state is also seen; formation energies were 0.5 eV off for Schottky and Frenkel pairs, nearly all in halides, and a like calculation of neutral oxygen vacancies was 0.8 eV off."}, "notes": ["Charges from +1 to −3 were calculated, in a supercell of 56 atoms whose images lie 11.0 Å apart. There, at one k-point, VASP relaxed 17 defect structures with PBEsol, and then, with r²SCAN+rVV10, the best at each charge that the defect held. A relaxation stops, often at its first step in the second functional, once it is predicted to gain under 4 meV more in the first or 8 meV in the second, and that gain is counted. One that runs out of steps may have up to 50 meV left. The size correction (after Kumagai and Oba) uses a static permittivity of 7.6 to 13.4 by axis.", "Only a few of its possible places were calculated, so a lower one may have been missed. Only the nearest neighbours are listed, so longer bonds may be left out. HSE06 often makes so wide a gap too narrow, by a few tenths of an eV or, in the widest, by over 2 eV, so levels may lie further from one edge or both than is given, and one just inside the true gap may be missed. The edges' error also passes into the formation energies of charged states, and of those with a shallow or localised carrier.", "The remaining notes are on the crystal's structure and ground state.", "The gap in r²SCAN+rVV10 is typically 20 to 30% too narrow, by our tests."], "caution": "Some of these results are doubtful; see the notes after them.", "structure": {"cell": {"a": 7.4, "b": 6.544, "c": 7.726, "beta": 108.05}, "sites": [["Ba", "2e", 0.0119, 0.25, 0.2468], ["Ge", "2e", 0.4877, 0.25, 0.2361], ["Si", "2e", 0.3089, 0.25, 0.7722], ["S", "2e", 0.0718, 0.25, 0.8645], ["S", "2e", 0.585, 0.25, 0.9694], ["S", "4f", 0.2857, 0.5049, 0.5933]], "relaxed_in": "r²SCAN+rVV10", "starting_structure": "a calculated one from the Alexandria database"}, "values": {"host_band_gap_eV": 3.4, "stable_charges": [1, -1], "transition_levels": [{"charges": "+1/-1", "above_valence_band_eV": 1.83, "below_conduction_band_eV": 1.57}], "formation_energy_with_fermi_level_at_valence_band_top_eV": {"+1": -0.24, "-1": 3.41, "-3": 10.88}, "formation_energy_with_fermi_level_in_mid_gap_eV": 1.46, "growth_for_these_energies": {"favours_the_defect": "most", "chemical_potentials_from_elements_at_0_K_eV": {"H": -0.71}, "in_equilibrium_with": ["H₂ gas at 1000 K and 1 bar"]}}, "ground_state": {"method": "r²SCAN+rVV10", "program": "our DFT code", "energy_above_hull_meV_per_atom": 30, "magnetic_order": "none"}, "notes_on_the_results": {"notes": ["Aligned by the mean electrostatic potential, HSE06's valence-band top lies 0.39 eV below r²SCAN+rVV10's, and its conduction-band bottom 0.25 eV above r²SCAN+rVV10's, whose gap is 2.76 eV with the supercell's settings. Unless it is said below, a deep level stays put while those edges move, so its depth changes by that edge's shift.", "The level (+1/−1) takes more than one electron at once (negative U), and there the charge 0 lies 0.58 eV higher.", "At a charge of +1, it has 1 S at 1.37 Å, and one Ge atom has moved 0.9 Å away from it. At a charge of −1, it has 1 Ge at 1.58 Å, and one Ge atom has moved 1.3 Å towards it.", "At a charge of −3 it or the atoms near it can rearrange, but the best such structure that was found misses being stable by 0.67 eV where it comes nearest: it has 1 Si at 1.50 Å, and one S atom has moved 1.3 Å away from it.", "These further numbers aren't settled. The distortion that traps the electron costs 0.90 eV, so that its light would peak at 1.51 eV.", "With the Fermi level at the valence-band top, the formation energy is 2.17 eV at a charge of 0. By these runs that charge is never stable.", "H₂ is taken as no richer than at 1000 K and 1 bar, and all else is at 0 K. Steam and hydrogen's other gaseous compounds are counted only as solids at 0 K, so in a crystal that hydrogen reduces easily the true formation energy is higher. With the Fermi level less than 0.24 eV above the valence-band top its energy is below zero, so it would form until it had pushed the Fermi level back."]}, "run_times": {"this_property": ["Our DFT code, r²SCAN single point (14 atoms, 24 k-points): 8 s on 4 vCPUs (Intel Xeon).", "Our DFT code, r²SCAN single point (14 atoms, 120 k-points): 7 s on 16 vCPUs (Intel Xeon).", "Our DFT code, r²SCAN single point with band energies, 2 runs (14 atoms, 24 k-points): 7 s (bands at 40 k-points) and 20 s (bands at 85 k-points) on 16 vCPUs (Intel Xeon).", "Our DFT code, r²SCAN single point with band energies, 3 runs (14 atoms): from 15 s (24 k-points, bands at 20 k-points) to 22 s (24 k-points, bands at 36 k-points) on 4 vCPUs (Intel Xeon), summing to 54 s.", "Our DFT code, HSE06 single point with band energies (14 atoms, 24 k-points, bands at 4 k-points): 6.1 min on 16 vCPUs (Intel Xeon).", "Our DFT code, r²SCAN DFPT Γ-point phonons, permittivity and Born charges with their ground state (14 atoms, 40 k-points, 144-point k-mesh for the field's response in a reduced basis): 6.1 min on 16 vCPUs (Intel Xeon).", "pydefect, finite-size charge corrections, 24 runs: 2 to 3 s each on 4 vCPUs, summing to 53 s.", "Its runs, timed or not, include those on the perfect crystal, and any on an element, but not those behind its hull of competing phases."]}}